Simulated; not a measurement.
{"formula": "RhIr(BO3)2", "space_group": "R-3", "property": "Mössbauer parameters", "of": {"nucleus": "193Ir"}, "method": {"name": "r²SCAN", "program": "dft", "known_error": "These runs use's own PAW data, which differ from the ground state's."}, "notes": ["Spin–orbit coupling is left out, which can move the gradients at and beside Ir. In our tests it moved some heavy elements' by next to nothing, and Bi's in Bi₂Se₃ by over half.", "The line was fitted to shifts from −2.26 to +0.26 mm/s, so one outside that range may be further off.", "The remaining notes are on the crystal's structure and ground state.", "In our tests on compounds of Rh, Ir, Pd, Pt or Au with oxygen or a halogen, the gap in r²SCAN was typically 30 to 50% narrower than HSE06's, which may itself be too wide."], "structure": {"cell": {"a": 4.669, "c": 14.492}, "sites": [["Rh", "3a", 0, 0, 0], ["Ir", "3b", 0, 0, 0.5], ["B", "6c", 0, 0, 0.2503], ["O", "18f", 0.0006, 0.2943, 0.25]], "relaxed_in": "r²SCAN", "starting_structure": "a calculated one from the Open Quantum Materials Database"}, "values": {"sites": {"Ir": {"isomer_shift_mm_per_s": -2.35, "quadrupole_splitting_mm_per_s": -0.39, "Vzz_1e21_V_per_m2": -2.53, "asymmetry": 0, "Vzz_axis": "along c"}}}, "ground_state": {"method": "r²SCAN", "program": "dft", "energy_above_hull_meV_per_atom": 46, "magnetic_order": "none"}, "notes_on_the_results": {"notes": ["The parameters are for atoms at rest. Velocities are for the γ ray of 73 keV. The splitting has the sign of eQVzz, for the ground level's tabulated quadrupole moment Q of +751 mb (Stone, IAEA, INDC(NDS)-0833, 2021).", "By Löwdin's projections in the DFT code, Ir's d orbitals hold 7.27 electrons, and dxy + dx²−y² − (dxz + dyz)/2 − dz² is +0.07, with z along the axis of Vzz. These counts move charge from anions to cations, so they compare only between sites with like neighbours, and to about 0.03 electron. A positive imbalance makes Vzz more positive, but uneven p orbitals, which aren't counted, often outweigh it.", "The isomer shift is against Ir metal, from the density at the nucleus by a straight line that is fitted to the measured shifts of 7 sites. So few sites make the known error itself unsure, and five of them are complex ions, which we calculated in salts of our own choice."]}, "run_times": {"this_property": ["r²SCAN single point with electric field gradients (10 atoms, 448 k-points): 25 s on 4 vCPUs (Intel Xeon).", "r²SCAN single point (10 atoms, 448 k-points): 10 s on 4 vCPUs (AMD EPYC).", "Together these used 2.3 vCPU-minutes."]}}